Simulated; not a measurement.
{"formula": "SrPtGe3", "space_group": "I4mm", "property": "Raman spectrum", "method": {"name": "harmonic modes at Γ, from force constants by perturbation theory in r²SCAN", "program": "The DFT code, with our own scripts for the modes and their symmetries", "known_error": "In our tests on 8 metals, half of 23 measured Raman lines were met within 2.1%, but three were 13 to 15% off."}, "notes": ["Only a few kinds of bond are examined in naming a mode's motion, so it may also stretch others.", "The lines' areas aren't calculated.", "The k-points can move a metal's low modes far: in our tests a denser mesh raised one by half in one metal, and made a large imaginary one real in another.", "The values leave out spin–orbit coupling."], "caution": "Some of these results are doubtful; see the notes after them.", "structure": {"cell": {"a": 4.504, "c": 10.152}, "sites": [["Sr", "2a", 0, 0, 0], ["Pt", "2a", 0, 0, 0.3534], ["Ge", "2a", 0, 0, 0.5973], ["Ge", "4b", 0, 0.5, 0.244]], "relaxed_in": "r²SCAN", "starting_structure": "a calculated one from the Materials Project"}, "values": {"lines_allowed_by_symmetry": 8, "strongest_line_cm-1": null, "strongest_line_percent_of_area": null, "strongest_line_efficiency_1e-9_per_cm_per_sr": null, "total_efficiency_1e-9_per_cm_per_sr": null, "lines": [{"frequency_cm-1": 93, "symmetry": "E", "kinetic_energy_and_motion": "Pt 41%, Ge 31%, Sr 28%"}, {"frequency_cm-1": 113, "symmetry": "E", "kinetic_energy_and_motion": "Ge 56%, Sr 43%"}, {"frequency_cm-1": 115, "symmetry": "A1", "kinetic_energy_and_motion": "Sr 71%, Pt 24%"}, {"frequency_cm-1": 150, "symmetry": "B1", "kinetic_energy_and_motion": "Ge 100%"}, {"frequency_cm-1": 154, "symmetry": "E", "kinetic_energy_and_motion": "Ge 89%"}, {"frequency_cm-1": 182, "symmetry": "A1", "kinetic_energy_and_motion": "Ge 56%, Pt 37%; stretches Pt–Ge"}, {"frequency_cm-1": 209, "symmetry": "E", "kinetic_energy_and_motion": "Ge 81%, Pt 19%; stretches Pt–Ge"}, {"frequency_cm-1": 227, "symmetry": "A1", "kinetic_energy_and_motion": "Ge 95%; stretches Pt–Ge"}], "optical_modes_by_where_symmetry_allows_them": {"Raman": "B1", "Raman and infrared": "3A1 + 4E"}}, "ground_state": {"method": "r²SCAN", "program": "dft", "energy_above_hull_meV_per_atom": 0, "magnetic_order": "none"}, "notes_on_the_results": {"notes": ["In r²SCAN the crystal has no gap, so any laser would be in resonance.", "A separate calculation of its harmonic spectrum, by frozen waves, found no imaginary mode at its own wavevectors."]}, "run_times": {"this_property": ["r²SCAN DFPT Γ-point phonons with their ground state (5 atoms, 864 k-points): 6.1 min on 16 vCPUs (AMD EPYC)."]}}